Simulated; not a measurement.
{"material": "InP/ZnSe₀.₄₃₇₅Te₀.₅₆₂₅ on InP(110)", "family": "junctions between semiconductors of different families", "design": {"substrate": "InP", "face": "110", "first": "InP", "second": "ZnSe0.4375Te0.5625"}, "junction": "InP/ZnSe₀.₄₃₇₅Te₀.₅₆₂₅ on InP(110)", "substrate": "InP", "face": "110", "method": "VASP. Each layer is strained to the substrate's lattice and relaxed in r²SCAN+rVV10. Its band edges are HSE06's, plus the shift that spin–orbit coupling gives the valence edge in r²SCAN. A superlattice of the two, relaxed in r²SCAN, lines them up. An alloy's conduction edge is the centre of its lowest unfolded valley. Its valence edge comes from the centre of its cell's three top levels, split again by the standard three-band formula, with its parents' calculated splitting under this strain and the cell's own strength of spin–orbit coupling.", "check_against_measurements": {"summary": "Against 14 measured junctions between families, the barrier for holes missed by 0.38 eV on average and by up to 0.75. Ten have germanium or its tin alloy as one side, six of them from one laboratory, and all ten steps came out too large in size. Only two join a III–V to a II–VI, and both came out about 0.2 eV too small. The other two, with silicon and copper chloride, came out 0.6 eV too small, and silicon-rich layers were left out of these rules after that was seen. Ten were measured on (001), where the offset depends on the interface's make-up, and all were calculated on (110). Barriers for electrons missed by 0.34 on average, their changes were no better than predicting none, and the gaps weren't scored.", "properties": {"barrier for holes": {"bar": "missed, with values 0.38 eV off on average against a bar of 0.34, though its error in a change is 0.17 where predicting no change has 0.49", "least_change_taken_as_resolved": "0.65 eV"}}, "failed": {"barrier for electrons": "an error in a change of 0.34 eV, against a bar of 0.17 and 0.33 for predicting no change"}}, "limits": "The atoms are at rest and the interfaces abrupt. Each layer is taken as coherent and uniform, whether or not it could be grown so. This method's gaps are mostly too small, by up to about 0.3 eV in cubic III–V compounds, 0.5 in cubic II–VI ones and 0.9 in ZnO, so it can close a narrow gap that is really open. Real interfaces between families mix and dope each other, which is left out. Against the centre of the top levels in cells of 256 atoms, in r²SCAN without spin–orbit coupling, an alloy's valence edge was mostly within 0.04 eV, but up to 0.12 too low in alloys of very unlike anions, whose highest, partly localised level lay up to 0.18 above it. The small cell also mixes the valleys, so the conduction edge can lie 0.3 eV above the cell's lowest level, and is then uncertain by about 0.1.", "definition": "A barrier is the step in energy that a carrier meets in passing from the first layer into the second, as the mean of the superlattice's two interfaces. For electrons it is the second layer's conduction edge less the first's, and for holes the first layer's valence edge less the second's.", "barriers_eV": {"HSE06": {"electrons": 0.612, "holes": 0.082}, "HSE06 with spin–orbit coupling": {"electrons": 0.612, "holes": -0.109}}, "alignment_as_calculated": "of type II, with electrons in the first layer and holes in the second, whose edges lie 1.28 eV apart, though its smaller barrier is near enough to zero for the method's error to change the type", "first_layer": {"material": "InP", "cell": "four atoms", "unstrained_a_by_Vegards_law_A": 5.885, "mean_strain_in_plane_percent": 0.0, "strain_along_growth_axis_percent": -0.0, "mean_tensile_stress_in_plane_GPa": -0.0, "mean_bond_lengths_A": {"In–P": 2.548}, "band_gap_eV": {"HSE06": 1.411, "HSE06 with spin–orbit coupling": 1.384}, "HSE06_valleys_above_conduction_edge_eV": {"Γ": [0.0], "L": [0.81, 0.81, 0.81, 0.81], "X": [0.97, 0.97, 0.97], "Δ": [1.04, 1.04, 1.04]}, "r2SCAN_splitting_of_top_two_valence_bands_eV": 0.0, "structure_before_relaxing": {"cell_A": [[4.161, 0.0, 0.0], [0.0, 5.885, 0.0], [0.0, 0.0, 4.161]], "symbols": ["In", "P", "In", "P"], "positions_A": [[0.0, 0.0, 1.04], [0.0, 1.471, 3.121], [2.081, 2.942, 3.121], [2.081, 4.414, 1.04]]}, "structure_after_relaxing": {"cell_A": [[4.161, 0.0, 0.0], [0.0, 5.885, 0.0], [0.0, 0.0, 4.161]], "symbols": ["In", "P", "In", "P"], "positions_A": [[0.0, 0.0, 1.04], [0.0, 1.471, 3.121], [2.081, 2.942, 3.121], [2.081, 4.414, 1.04]]}}, "second_layer": {"material": "ZnSe0.4375Te0.5625", "cell": "one special quasirandom structure of 32 atoms", "unstrained_a_by_Vegards_law_A": 5.894, "mean_strain_in_plane_percent": -0.15, "strain_along_growth_axis_percent": 0.19, "mean_tensile_stress_in_plane_GPa": -0.1, "mean_bond_lengths_A": {"Zn–Se": 2.473, "Zn–Te": 2.616}, "band_gap_eV": {"HSE06": 2.105, "HSE06 with spin–orbit coupling": 1.887}, "HSE06_valleys_above_conduction_edge_eV": {"Γ": [0.0], "L": [0.82, 0.81, 0.78, 0.78], "X": [1.13, 1.13, 1.07], "Δ": [1.17, 1.16, 1.12]}, "splitting_of_top_two_valence_bands_from_its_parents_under_this_strain_eV": 0.011, "small_cells_own_highest_level_above_the_valence_edge_eV": 0.049, "structure_before_relaxing": {"cell_A": [[8.323, 0.0, 0.0], [0.0, 11.77, 0.0], [0.0, 0.0, 8.343]], "symbols": ["Zn", "Se", "Zn", "Se", "Zn", "Te", "Zn", "Te", "Zn", "Se", "Zn", "Se", "Zn", "Te", "Zn", "Se", "Zn", "Te", "Zn", "Te", "Zn", "Te", "Zn", "Te", "Zn", "Se", "Zn", "Se", "Zn", "Te", "Zn", "Te"], "positions_A": [[0.0, 0.0, 1.043], [0.0, 1.471, 3.129], [2.081, 2.942, 3.129], [2.081, 4.414, 1.043], [0.0, 0.0, 5.214], [0.0, 1.471, 7.3], [2.081, 2.942, 7.3], [2.081, 4.414, 5.214], [0.0, 5.885, 1.043], [0.0, 7.356, 3.129], [2.081, 8.828, 3.129], [2.081, 10.299, 1.043], [0.0, 5.885, 5.214], [0.0, 7.356, 7.3], [2.081, 8.828, 7.3], [2.081, 10.299, 5.214], [4.161, 0.0, 1.043], [4.161, 1.471, 3.129], [6.242, 2.942, 3.129], [6.242, 4.414, 1.043], [4.161, 0.0, 5.214], [4.161, 1.471, 7.3], [6.242, 2.942, 7.3], [6.242, 4.414, 5.214], [4.161, 5.885, 1.043], [4.161, 7.356, 3.129], [6.242, 8.828, 3.129], [6.242, 10.299, 1.043], [4.161, 5.885, 5.214], [4.161, 7.356, 7.3], [6.242, 8.828, 7.3], [6.242, 10.299, 5.214]]}, "structure_after_relaxing": {"cell_A": [[8.323, 0.0, 0.0], [0.0, 11.77, 0.0], [0.0, 0.0, 8.351]], "symbols": ["Zn", "Se", "Zn", "Se", "Zn", "Te", "Zn", "Te", "Zn", "Se", "Zn", "Se", "Zn", "Te", "Zn", "Se", "Zn", "Te", "Zn", "Te", "Zn", "Te", "Zn", "Te", "Zn", "Se", "Zn", "Se", "Zn", "Te", "Zn", "Te"], "positions_A": [[0.009, -0.106, 1.139], [0.038, 1.405, 3.096], [1.99, 2.917, 3.036], [2.066, 4.441, 1.1], [0.101, -0.004, 5.119], [0.034, 1.413, 7.337], [2.076, 3.047, 7.414], [2.065, 4.438, 5.176], [0.102, 5.917, 1.141], [0.032, 7.42, 3.095], [2.08, 8.832, 3.117], [2.063, 10.267, 1.09], [0.003, 6.026, 5.12], [0.032, 7.405, 7.34], [2.067, 9.013, 7.304], [2.056, 10.263, 5.162], [4.159, -0.194, 1.066], [4.13, 1.416, 3.102], [6.339, 2.808, 3.124], [6.258, 4.439, 1.09], [4.051, -0.089, 5.209], [4.128, 1.412, 7.344], [6.246, 2.942, 7.304], [6.255, 4.442, 5.165], [4.061, 5.892, 1.147], [4.128, 7.417, 3.091], [6.241, 8.733, 3.041], [6.264, 10.269, 1.107], [4.154, 6.004, 5.108], [4.129, 7.409, 7.338], [6.255, 8.915, 7.419], [6.258, 10.269, 5.178]]}}, "superlattice_before_relaxing": {"cell_A": [[8.323, 0.0, 0.0], [0.0, 11.77, 0.0], [0.0, 0.0, 33.348]], "symbols": ["In", "P", "In", "P", "In", "P", "In", "P", "In", "P", "In", "P", "In", "P", "In", "P", "In", "P", "In", "P", "In", "P", "In", "P", "In", "P", "In", "P", "In", "P", "In", "P", "In", "P", "In", "P", "In", "P", "In", "P", "In", "P", "In", "P", "In", "P", "In", "P", "In", "P", "In", "P", "In", "P", "In", "P", "In", "P", "In", "P", "In", "P", "In", "P", "Zn", "Se", "Zn", "Se", "Zn", "Te", "Zn", "Te", "Zn", "Se", "Zn", "Se", "Zn", "Te", "Zn", "Se", "Zn", "Te", "Zn", "Te", "Zn", "Te", "Zn", "Te", "Zn", "Se", "Zn", "Se", "Zn", "Te", "Zn", "Te", "Zn", "Se", "Zn", "Se", "Zn", "Te", "Zn", "Te", "Zn", "Se", "Zn", "Se", "Zn", "Te", "Zn", "Se", "Zn", "Te", "Zn", "Te", "Zn", "Te", "Zn", "Te", "Zn", "Se", "Zn", "Se", "Zn", "Te", "Zn", "Te"], "positions_A": [[0.0, 0.0, 1.04], [0.0, 1.471, 3.121], [2.081, 2.942, 3.121], [2.081, 4.414, 1.04], [0.0, 0.0, 5.202], [0.0, 1.471, 7.282], [2.081, 2.942, 7.282], [2.081, 4.414, 5.202], [0.0, 0.0, 9.363], [0.0, 1.471, 11.444], [2.081, 2.942, 11.444], [2.081, 4.414, 9.363], [0.0, 0.0, 13.524], [0.0, 1.471, 15.605], [2.081, 2.942, 15.605], [2.081, 4.414, 13.524], [0.0, 5.885, 1.04], [0.0, 7.356, 3.121], [2.081, 8.828, 3.121], [2.081, 10.299, 1.04], [0.0, 5.885, 5.202], [0.0, 7.356, 7.282], [2.081, 8.828, 7.282], [2.081, 10.299, 5.202], [0.0, 5.885, 9.363], [0.0, 7.356, 11.444], [2.081, 8.828, 11.444], [2.081, 10.299, 9.363], [0.0, 5.885, 13.524], [0.0, 7.356, 15.605], [2.081, 8.828, 15.605], [2.081, 10.299, 13.524], [4.161, 0.0, 1.04], [4.161, 1.471, 3.121], [6.242, 2.942, 3.121], [6.242, 4.414, 1.04], [4.161, 0.0, 5.202], [4.161, 1.471, 7.282], [6.242, 2.942, 7.282], [6.242, 4.414, 5.202], [4.161, 0.0, 9.363], [4.161, 1.471, 11.444], [6.242, 2.942, 11.444], [6.242, 4.414, 9.363], [4.161, 0.0, 13.524], [4.161, 1.471, 15.605], [6.242, 2.942, 15.605], [6.242, 4.414, 13.524], [4.161, 5.885, 1.04], [4.161, 7.356, 3.121], [6.242, 8.828, 3.121], [6.242, 10.299, 1.04], [4.161, 5.885, 5.202], [4.161, 7.356, 7.282], [6.242, 8.828, 7.282], [6.242, 10.299, 5.202], [4.161, 5.885, 9.363], [4.161, 7.356, 11.444], [6.242, 8.828, 11.444], [6.242, 10.299, 9.363], [4.161, 5.885, 13.524], [4.161, 7.356, 15.605], [6.242, 8.828, 15.605], [6.242, 10.299, 13.524], [0.009, 11.664, 17.784], [0.038, 1.405, 19.741], [1.99, 2.917, 19.681], [2.066, 4.441, 17.745], [0.101, 11.766, 21.764], [0.034, 1.413, 23.982], [2.076, 3.047, 24.059], [2.065, 4.438, 21.821], [0.102, 5.917, 17.787], [0.032, 7.42, 19.74], [2.08, 8.832, 19.762], [2.063, 10.267, 17.735], [0.003, 6.026, 21.766], [0.032, 7.405, 23.985], [2.067, 9.013, 23.949], [2.056, 10.263, 21.808], [4.159, 11.576, 17.711], [4.13, 1.416, 19.747], [6.339, 2.808, 19.769], [6.258, 4.439, 17.735], [4.051, 11.681, 21.854], [4.128, 1.412, 23.989], [6.246, 2.942, 23.949], [6.255, 4.442, 21.811], [4.061, 5.892, 17.792], [4.128, 7.417, 19.736], [6.241, 8.733, 19.686], [6.264, 10.269, 17.752], [4.154, 6.004, 21.753], [4.129, 7.409, 23.983], [6.255, 8.915, 24.064], [6.258, 10.269, 21.823], [0.009, 11.664, 26.136], [0.038, 1.405, 28.092], [1.99, 2.917, 28.032], [2.066, 4.441, 26.096], [0.101, 11.766, 30.115], [0.034, 1.413, 32.333], [2.076, 3.047, 32.411], [2.065, 4.438, 30.173], [0.102, 5.917, 26.138], [0.032, 7.42, 28.091], [2.08, 8.832, 28.113], [2.063, 10.267, 26.086], [0.003, 6.026, 30.117], [0.032, 7.405, 32.337], [2.067, 9.013, 32.3], [2.056, 10.263, 30.159], [4.159, 11.576, 26.062], [4.13, 1.416, 28.098], [6.339, 2.808, 28.12], [6.258, 4.439, 26.086], [4.051, 11.681, 30.205], [4.128, 1.412, 32.341], [6.246, 2.942, 32.3], [6.255, 4.442, 30.162], [4.061, 5.892, 26.144], [4.128, 7.417, 28.088], [6.241, 8.733, 28.037], [6.264, 10.269, 26.103], [4.154, 6.004, 30.104], [4.129, 7.409, 32.334], [6.255, 8.915, 32.415], [6.258, 10.269, 30.174]]}, "superlattice_after_relaxing": {"cell_A": [[8.323, 0.0, 0.0], [0.0, 11.77, 0.0], [0.0, 0.0, 33.348]], "symbols": ["In", "P", "In", "P", "In", "P", "In", "P", "In", "P", "In", "P", "In", "P", "In", "P", "In", "P", "In", "P", "In", "P", "In", "P", "In", "P", "In", "P", "In", "P", "In", "P", "In", "P", "In", "P", "In", "P", "In", "P", "In", "P", "In", "P", "In", "P", "In", "P", "In", "P", "In", "P", "In", "P", "In", "P", "In", "P", "In", "P", "In", "P", "In", "P", "Zn", "Se", "Zn", "Se", "Zn", "Te", "Zn", "Te", "Zn", "Se", "Zn", "Se", "Zn", "Te", "Zn", "Se", "Zn", "Te", "Zn", "Te", "Zn", "Te", "Zn", "Te", "Zn", "Se", "Zn", "Se", "Zn", "Te", "Zn", "Te", "Zn", "Se", "Zn", "Se", "Zn", "Te", "Zn", "Te", "Zn", "Se", "Zn", "Se", "Zn", "Te", "Zn", "Se", "Zn", "Te", "Zn", "Te", "Zn", "Te", "Zn", "Te", "Zn", "Se", "Zn", "Se", "Zn", "Te", "Zn", "Te"], "positions_A": [[0.002, -0.097, 1.188], [0.0, 1.451, 3.191], [2.082, 2.915, 3.143], [2.079, 4.354, 1.044], [0.006, -0.041, 5.26], [0.007, 1.43, 7.338], [2.086, 2.906, 7.321], [2.084, 4.377, 5.239], [0.009, -0.04, 9.423], [0.006, 1.436, 11.502], [2.088, 2.907, 11.485], [2.088, 4.377, 9.406], [0.012, -0.033, 13.591], [0.021, 1.365, 15.72], [2.09, 2.834, 15.6], [2.092, 4.372, 13.579], [-0.002, 5.779, 1.178], [-0.001, 7.325, 3.186], [2.081, 8.789, 3.105], [2.08, 10.246, 1.011], [0.005, 5.849, 5.265], [0.007, 7.323, 7.338], [2.086, 8.795, 7.303], [2.084, 10.253, 5.21], [0.008, 5.849, 9.417], [0.007, 7.304, 11.508], [2.088, 8.774, 11.473], [2.088, 10.254, 9.397], [0.01, 5.846, 13.61], [0.025, 7.309, 15.695], [2.088, 8.76, 15.568], [2.092, 10.272, 13.537], [4.153, -0.094, 1.211], [4.163, 1.453, 3.208], [6.242, 2.919, 3.137], [6.238, 4.348, 1.032], [4.163, -0.043, 5.267], [4.166, 1.433, 7.337], [6.248, 2.902, 7.307], [6.246, 4.38, 5.232], [4.168, -0.043, 9.412], [4.172, 1.441, 11.478], [6.252, 2.914, 11.457], [6.25, 4.381, 9.383], [4.168, -0.028, 13.556], [4.16, 1.359, 15.679], [6.251, 2.786, 15.531], [6.25, 4.371, 13.547], [4.157, 5.787, 1.163], [4.163, 7.324, 3.179], [6.243, 8.795, 3.142], [6.237, 10.253, 1.06], [4.164, 5.85, 5.262], [4.166, 7.323, 7.338], [6.249, 8.792, 7.322], [6.246, 10.258, 5.238], [4.168, 5.849, 9.421], [4.172, 7.306, 11.514], [6.252, 8.782, 11.486], [6.25, 10.257, 9.409], [4.17, 5.853, 13.621], [4.154, 7.303, 15.722], [6.253, 8.727, 15.583], [6.249, 10.266, 13.562], [0.023, 11.779, 17.628], [0.046, 1.438, 19.677], [1.994, 2.962, 19.653], [2.069, 4.5, 17.721], [0.097, 11.809, 21.702], [0.023, 1.453, 23.927], [2.062, 3.085, 24.021], [2.066, 4.48, 21.785], [0.099, 6.027, 17.634], [0.033, 7.456, 19.673], [2.084, 8.867, 19.763], [2.081, 10.326, 17.744], [-0.001, 6.057, 21.69], [0.023, 7.432, 23.926], [2.058, 9.036, 23.925], [2.05, 10.303, 21.791], [4.174, 11.702, 17.528], [4.128, 1.441, 19.67], [6.341, 2.824, 19.77], [6.262, 4.504, 17.762], [4.045, 11.72, 21.792], [4.113, 1.449, 23.937], [6.23, 2.974, 23.934], [6.25, 4.474, 21.791], [4.07, 6.003, 17.662], [4.134, 7.456, 19.682], [6.244, 8.782, 19.656], [6.27, 10.328, 17.716], [4.156, 6.044, 21.688], [4.131, 7.446, 23.926], [6.255, 8.956, 24.023], [6.256, 10.317, 21.784], [0.004, 11.71, 26.081], [0.033, 1.445, 28.04], [1.986, 2.961, 27.991], [2.061, 4.48, 26.051], [0.088, 11.779, 30.039], [0.007, 1.517, 32.209], [2.06, 3.133, 32.421], [2.049, 4.477, 30.129], [0.088, 5.946, 26.081], [0.014, 7.461, 28.028], [2.063, 8.869, 28.081], [2.053, 10.305, 26.051], [-0.019, 6.05, 30.028], [0.004, 7.457, 32.245], [2.063, 9.076, 32.34], [2.046, 10.283, 30.142], [4.149, 11.619, 26.017], [4.121, 1.45, 28.064], [6.332, 2.845, 28.116], [6.245, 4.47, 26.07], [4.045, 11.7, 30.164], [4.135, 1.525, 32.254], [6.24, 3.098, 32.42], [6.241, 4.471, 30.164], [4.056, 5.937, 26.085], [4.115, 7.459, 28.026], [6.224, 8.781, 27.992], [6.255, 10.315, 26.057], [4.144, 6.019, 30.011], [4.141, 7.461, 32.217], [6.241, 9.012, 32.452], [6.249, 10.292, 30.143]]}, "run_times": ["r²SCAN+rVV10 relaxation of a strained layer in VASP, 2 runs (4 to 32 atoms): 53 to 2,417 s each on 16 vCPUs (AMD EPYC, Intel Xeon).", "r²SCAN and HSE06 levels of a strained layer in VASP, 2 runs (4 to 32 atoms): 90 to 1,913 s each on 16 vCPUs (Intel Xeon).", "r²SCAN levels of a strained layer, without and with spin–orbit coupling, in VASP, 2 runs (4 to 32 atoms): 52 to 746 s each on 16 vCPUs (AMD EPYC, Intel Xeon).", "r²SCAN relaxation of the superlattice in VASP, 2 runs (128 atoms): 2,126 to 5,539 s each on 60 vCPUs (AMD EPYC, Intel Xeon)."]}